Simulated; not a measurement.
{"series": "Al(N(CH3)2)3I* → Al(N(CH3)2)3* + I*, on the clean faces of conductors", "what_changes": "the face", "about": "These values are gathered from the members' own records, and the series may have further members that aren't given here. A pair of members is compared in the methods that have both. The methods disagree on it if two put it in opposite orders, each by more than any stated margin, and it's otherwise too close to tell if one is within that margin. Signs are counted likewise. A percentage is null where the mean size is within the margin. Agreement between methods doesn't show that they're right.", "quantities": [{"quantity": "the reaction's energy, in eV", "methods_and_checks": ["Plane-wave PAW DFT. rev-vdW-DF2 made the structures and vibrations, from starts that learned potentials proposed, and r²SCAN+rVV10, optB88-vdW and RPBE are single points on those structures. optB88-vdW is close kin to rev-vdW-DF2, so their agreement shows little, and RPBE has no dispersion, so it binds large fragments too weakly. A star marks what is adsorbed. Each fragment is alone in its cell on a clean face, where a film that grows is crowded and rough. Energies are electronic, with no zero-point energy unless they say so. Against 9 binding energies of H, O and small molecules on Ru, Rh and Ir, derived from measurements, the mean absolute error was 0.33 eV (29% of the mean size) in rev-vdW-DF2, 0.49 (43%) in r²SCAN+rVV10, 0.33 (29%) in optB88-vdW and 0.29 (25%) in RPBE. In rev-vdW-DF2, all of them were too strong. RPBE's error is mostly that of NH₃ and two alkanes, which it binds too weakly or not at all. In rev-vdW-DF2, 7 differences between them of over 0.2 eV (0.61 on average) were 25% off, and 100% had the right sign. So rev-vdW-DF2 missed our pass mark (0.2 eV and 25%, with differences under 50% off and 85% right in sign). Trends between faces are barely tested. No measured case had a halogen, a precursor or a large ligand, or was on Mo or a compound. In all 26 whole reactions that were checked against tabulated enthalpies (of metal halides, carbonyls and RuO₄), all four methods put the way from the gaseous precursor to the film too far uphill, by a mean 1.6 to 1.9 eV a molecule (47% to 57% of the mean size). Their spread doesn't show this error, and how it's shared among the steps is unknown."], "members": [{"member": "Al₃Sc(111)", "rev-vdW-DF2": -0.31, "r²SCAN+rVV10": -0.31, "optB88-vdW": -0.24, "RPBE": -0.63}, {"member": "Al₃Ta(110)", "rev-vdW-DF2": -0.59, "r²SCAN+rVV10": -0.62, "optB88-vdW": -0.53, "RPBE": -0.82}, {"member": "Al₃Ti(110)", "rev-vdW-DF2": -0.46, "r²SCAN+rVV10": -0.52, "optB88-vdW": -0.38, "RPBE": -0.67}, {"member": "D0₂₃-ZrAl₃(110)", "rev-vdW-DF2": -0.69, "r²SCAN+rVV10": -0.71, "optB88-vdW": -0.56, "RPBE": -0.58}, {"member": "γ-TiAl(110)", "rev-vdW-DF2": -0.16, "r²SCAN+rVV10": -0.16, "optB88-vdW": -0.08, "RPBE": -0.33}, {"member": "η₂-CuAl(001)", "rev-vdW-DF2": -0.04, "r²SCAN+rVV10": 0.1, "optB88-vdW": -0.04, "RPBE": -0.43}, {"member": "θ-CuAl₂(001)", "rev-vdW-DF2": 0.12, "r²SCAN+rVV10": 0.03, "optB88-vdW": 0.16, "RPBE": -0.22}, {"member": "θ-CuAl₂(101)", "rev-vdW-DF2": -0.38, "r²SCAN+rVV10": -0.49, "optB88-vdW": -0.36, "RPBE": -0.69}], "agreement": {"margin": 0.05, "all methods but RPBE": {"on_each_member's_sign": {"agree": 6, "disagree": 0, "too_close_to_tell": 2}, "on_each_pair's_order": {"agree": 24, "disagree": 1, "too_close_to_tell": 3}}, "all methods": {"on_each_member's_sign": {"agree": 6, "disagree": 2}, "on_each_pair's_order": {"agree": 20, "disagree": 5, "too_close_to_tell": 3}}, "r²SCAN+rVV10 against rev-vdW-DF2": {"on_each_member's_sign": {"agree": 6, "disagree": 0, "too_close_to_tell": 2}, "on_each_pair's_order": {"agree": 26, "disagree": 1, "too_close_to_tell": 1}, "mean_difference": -0.0213, "mean_absolute_difference_as_percent_of_the_mean_size": 16.4, "mean_absolute_difference_in_changes_between_members_as_percent_of_their_mean_size": 25.5}, "optB88-vdW against rev-vdW-DF2": {"on_each_member's_sign": {"agree": 7, "disagree": 0, "too_close_to_tell": 1}, "on_each_pair's_order": {"agree": 25, "disagree": 0, "too_close_to_tell": 3}, "mean_difference": 0.06, "mean_absolute_difference_as_percent_of_the_mean_size": 17.5, "mean_absolute_difference_in_changes_between_members_as_percent_of_their_mean_size": 14.3}, "RPBE against rev-vdW-DF2": {"on_each_member's_sign": {"agree": 6, "disagree": 1, "too_close_to_tell": 1}, "on_each_pair's_order": {"agree": 21, "disagree": 4, "too_close_to_tell": 3}, "mean_difference": -0.232, "mean_absolute_difference_as_percent_of_the_mean_size": 75.6, "mean_absolute_difference_in_changes_between_members_as_percent_of_their_mean_size": 50.7}}}, {"quantity": "the barrier, as the rise from the reactants to the highest of them, the top and the products, in eV", "methods_and_checks": ["Plane-wave PAW DFT. rev-vdW-DF2 made the structures and vibrations, from starts that learned potentials proposed, and r²SCAN+rVV10, optB88-vdW and RPBE are single points on those structures. optB88-vdW is close kin to rev-vdW-DF2, so their agreement shows little, and RPBE has no dispersion, so it binds large fragments too weakly. A star marks what is adsorbed. Each fragment is alone in its cell on a clean face, where a film that grows is crowded and rough. Energies are electronic, with no zero-point energy unless they say so. Against 15 barriers of small molecules on Ru, Rh, Ir and NiAl, derived from measurements (three are those of functionals that match molecular beams, one of them RPBE), the mean absolute error was 0.41 eV (46% of the mean size) in rev-vdW-DF2, 0.50 (55%) in r²SCAN+rVV10, 0.35 (39%) in optB88-vdW and 0.16 (18%) in RPBE. On average rev-vdW-DF2 put the 7 from the gas 0.56 eV (77%) too low, the 5 splittings on the surface 0.29 eV (31%) too low and the 3 recombinations 0.28 eV (22%) too high. In rev-vdW-DF2, 29 differences between them of over 0.2 eV (0.87 on average) were 58% off, and 86% had the right sign. So rev-vdW-DF2 missed our pass mark (0.2 eV and 25%, with differences under 50% off and 85% right in sign). RPBE met it. Trends between faces are barely tested. No measured case had a halogen, a precursor or a large ligand, or was on Mo or a silicide. In all 26 whole reactions that were checked against tabulated enthalpies (of metal halides, carbonyls and RuO₄), all four methods put the way from the gaseous precursor to the film too far uphill, by a mean 1.6 to 1.9 eV a molecule (47% to 57% of the mean size). Their spread doesn't show this error, and how it's shared among the steps is unknown."], "members": [{"member": "Al₃Sc(111)", "rev-vdW-DF2": 0.35, "r²SCAN+rVV10": 0.38, "optB88-vdW": 0.41, "RPBE": 0.1}, {"member": "Al₃Ta(110)", "rev-vdW-DF2": 0.6, "r²SCAN+rVV10": 0.64, "optB88-vdW": 0.6, "RPBE": 0.37}, {"member": "Al₃Ti(110)", "rev-vdW-DF2": 0.66, "r²SCAN+rVV10": 0.68, "optB88-vdW": 0.69, "RPBE": 0.43}, {"member": "D0₂₃-ZrAl₃(110)", "rev-vdW-DF2": 0.55, "r²SCAN+rVV10": 0.58, "optB88-vdW": 0.6, "RPBE": 0.64}, {"member": "γ-TiAl(110)", "rev-vdW-DF2": 0.84, "r²SCAN+rVV10": 0.89, "optB88-vdW": 0.85, "RPBE": 0.63}, {"member": "η₂-CuAl(001)", "rev-vdW-DF2": 0.89, "r²SCAN+rVV10": 1.05, "optB88-vdW": 0.9, "RPBE": 0.59}, {"member": "θ-CuAl₂(001)", "rev-vdW-DF2": 0.82, "r²SCAN+rVV10": 0.92, "optB88-vdW": 0.83, "RPBE": 0.56}, {"member": "θ-CuAl₂(101)", "rev-vdW-DF2": 0.56, "r²SCAN+rVV10": 0.63, "optB88-vdW": 0.57, "RPBE": 0.39}], "agreement": {"margin": 0.05, "all methods but RPBE": {"on_each_member's_sign": {"agree": 8, "disagree": 0}, "on_each_pair's_order": {"agree": 21, "disagree": 0, "too_close_to_tell": 7}}, "all methods": {"on_each_member's_sign": {"agree": 8, "disagree": 0}, "on_each_pair's_order": {"agree": 16, "disagree": 3, "too_close_to_tell": 9}}, "r²SCAN+rVV10 against rev-vdW-DF2": {"on_each_member's_sign": {"agree": 8, "disagree": 0}, "on_each_pair's_order": {"agree": 21, "disagree": 0, "too_close_to_tell": 7}, "mean_difference": 0.0625, "mean_absolute_difference_as_percent_of_the_mean_size": 9.5, "mean_absolute_difference_in_changes_between_members_as_percent_of_their_mean_size": 24.1}, "optB88-vdW against rev-vdW-DF2": {"on_each_member's_sign": {"agree": 8, "disagree": 0}, "on_each_pair's_order": {"agree": 23, "disagree": 0, "too_close_to_tell": 5}, "mean_difference": 0.0225, "mean_absolute_difference_as_percent_of_the_mean_size": 3.4, "mean_absolute_difference_in_changes_between_members_as_percent_of_their_mean_size": 11.2}, "RPBE against rev-vdW-DF2": {"on_each_member's_sign": {"agree": 8, "disagree": 0}, "on_each_pair's_order": {"agree": 17, "disagree": 2, "too_close_to_tell": 9}, "mean_difference": -0.195, "mean_absolute_difference_as_percent_of_the_mean_size": 33.0, "mean_absolute_difference_in_changes_between_members_as_percent_of_their_mean_size": 54.4}}}]}